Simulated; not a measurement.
{"property": "capture of carriers at a defect's level", "host": "hafnon, HfSiO₄", "formula": "HfSiO4", "space_group": "I4_1/amd", "defect": "N on a site of O", "symbol": "N_O", "level": "(+5/+4)", "method": "Every value is calculated by DFT, and not measured, in our plane-wave PAW DFT code. Each is under its method's name: the screened hybrid HSE06; DD-r²SCAN, which is r²SCAN with a share of 1/ε∞ = 0.269 of unscreened exact exchange; the middle-range hybrid HISS; or plain r²SCAN, whose gap is too narrow. The cell has 180 sites, on r²SCAN's lattice, with one mean-value k-point and smooth cutoffs centred on 510 eV (HSE06 and HISS) and 540 eV (DD-r²SCAN and r²SCAN). Each charge's start came from a search of many sites, shapes and spins in r²SCAN and HSE06, on an earlier build. HSE06 relaxed those starts. To find two states that a downhill path joins, one charge's structure is then given the other charge and relaxed. Each method relaxed both states at those spins, and followed each along the line through the minima, with closed shells kept unpolarised. Lower electronic states were searched for at both minima's structures, and not at the other points. The points take a looser SCF tolerance than the default, which moved a test's energy by under 0.2 meV. Where the carrier leaves its orbital on the defect, the difference of the two curves is extended as a straight line. Levels have Kumagai and Oba's correction (Phys. Rev. B 89, 195205), and count from that method's own band edges. The ions beyond the cell are added, as a second vibration that a point charge displaces, to the relaxation energies, Huang–Rhys factors, light, barriers and cross-sections. Cross-sections follow Alkauskas, Yan and Van de Walle (Phys. Rev. B 90, 075202), on each method's anharmonic curves. All take HSE06's electron–phonon coupling with the bands within 26 meV of the edge, uncorrected for the cell's charge, and a point charge's Sommerfeld factor at HSE06's harmonic mean mass. That analysis is by our own code. There is no spin–orbit coupling, dispersion term, vibrational entropy or narrowing of the gap by vibrations.", "lab_check": {"result": "This kind missed most of the marks that were set before it was compared with measurements. Only its levels passed. The figures are HSE06's, mostly for Si, Ge and GaN, and no gate oxide or silicon nitride was checked.", "levels": "Passed in HSE06 and DD-r²SCAN, and missed in the other two. 55 of 57 were found, and missed by 0.13 eV on average (10% of the gap), and by up to 0.67. DD-r²SCAN's missed by 0.13, HISS's by 0.18 and r²SCAN's by 0.28. Differences within a host missed by 0.14 eV, which is 90% of their mean size, though those over 0.2 eV had the right sign in 93% of pairs. The only three in oxides (Ga₂O₃ and ZnO) were all about 0.4 eV too shallow (34 to 71% of their depth). HSE06's gaps of GaN and AlN are 8% too narrow, and the other hybrids' 5 to 16% too wide. Oxides' gaps may be further off.", "relaxation_energies": "Missed. 20 were too large by 0.17 eV on average (53% of the measured mean), as an offset and not a factor, and the other hybrids' were larger still. In GaN about 0.07 eV of that comes from how the measured ones are defined. Changes within a host were good to 28%, and those over 0.1 eV had the right sign in 96% of pairs. Ten phonon energies were 37% too low, largely as they leave out the ions beyond the cell.", "light": "Missed. All 16 energies were too low, by 0.45 eV on average (17%; DD-r²SCAN's missed by 12% and HISS's by 11%) and by up to 1.3 in ZnO, though changes over 0.2 eV within a host all had the right sign. Ten widths in GaN were within 11% on average, but their order was unreliable.", "cross_sections": "Missed badly. 30 of 44 got a value. The 16 that release under three times their relaxation energy were off by a median factor of 10, and by up to 10⁵. The other 14 were off by a median factor of about 6,000, and by up to 10¹⁰ or more, nearly all too low, as were all 7 at attractive centres.", "barriers": "Missed. The cross-sections' own had a value for only 11, which missed by 0.02 eV on average, or as much as their size. Of the 16 classical barriers on the curves, 8 were under 0.1 eV, and the rest were 0.12 to 2.3 eV. So a high barrier or a small cross-section here doesn't show that the real capture is slow."}, "known_error": "A random sample, of 69 levels of 25 defects, was repeated in HSE06 in a cell about twice as large, at one k-point. In gaps over 2 eV the levels moved by 0.3% of the gap on average, the relaxation energies by 1.5% of their mean and the barriers by 5% of theirs. In narrower gaps those were 1.3%, 7% and 27%, the last mostly in a few cases. Cross-sections typically moved under twofold, but at worst by over 10⁵ (in Ge). By the later, fuller set of those repeats, about one in nine distances between the minima, and one in seven Huang–Rhys factors, moved by 10% or more. Searching 26 crossings in all coordinates changed their barriers by about 20% of their mean, and lowered 5 by over 0.1 eV. In a small cell, VASP's HSE06 repeated 172 sums of the two relaxation energies to 0.3% of their mean in the wider gaps, and to 0.5% in the narrower. In one more it ended in another electronic state, and was 55% higher. A barrier that rests on an extended curve is rough. Searching 61 defects again, with three times the random moves, found a lower state at 7 of their 183 stable charges (4%).", "definitions": "Q is the mass-weighted distance along the straight line from the higher charge's minimum (x = 0) to the lower's (x = 1). A charge's relaxation energy is its energy at the other's structure above its own minimum. Its phonon energy is from the cell's curvature along Q about that minimum, and its Huang–Rhys factor counts the phonons in its relaxation. A barrier on the curves is the least classical energy at which the two states meet, with the carrier at its band's edge. Tunnelling or a crossing off the line can make a real activation energy far lower, and a repulsive centre's field adds to it. Marcus's is (released − λ)²/4λ, for the mean relaxation energy λ, where the two are within twofold. A capture is inverted if it releases more than the final charge's relaxation energy. Light's energies are vertical ones, between the level and that band's edge. They're given where they lie in the gap and both charges keep the carrier on the defect, and don't show that it glows. A width is at half height, for a Gaussian. It takes one vibration along the line for all those in the cell, and so is narrower than they would give wherever soft and stiff ones both take part. A cross-section is for direct capture by many phonons alone, into one final structure, and is the coefficient over √(3kT/m), with the density-of-states mass. It leaves out capture through excited or hydrogen-like states, other vibrations, Auger capture and light, so a real one can be far larger. The carrier is taken to be in its band, though many oxides trap holes by themselves. A host's atom between the sites, with an empty site beside it, has sometimes just swung aside by about 1 Å, with its bonds whole. A small v is a vacancy.", "notes_with_values_in_HSE06_unless_they_name_another_method": ["Some of these results are doubtful; see the notes after them."], "band_gap_eV": {"HSE06": 7.24, "DD-r²SCAN": 8.59, "HISS": 8.21, "r²SCAN": 5.99}, "level_above_valence_band_eV": {"HSE06": 2.08, "DD-r²SCAN": 2.54, "HISS": 2.46, "r²SCAN": 1.33}, "distance_between_the_minima_u½Å": {"HSE06": 10.03, "DD-r²SCAN": 10.17, "HISS": 10.15, "r²SCAN": 10.28}, "longest_move_of_an_atom_Å": {"HSE06": 1.3, "DD-r²SCAN": 1.31, "HISS": 1.31, "r²SCAN": 1.31}, "part_of_each_relaxation_energy_from_ions_beyond_the_cell_eV": 0.31, "states": [{"charge": 5, "net_spin_μB": 0, "structure_in_HSE06": "One Si lies between the sites, with 4 O at 1.59 to 1.69 Å. One N lies between the sites, with 2 O at 1.17 to 1.43 Å. A 4-fold site of Si is empty, 1.77 Å from the Si and 1.79 Å from the N. A 3-fold site of O is empty, 2.96 Å from the Si and 1.69 Å from the N. The two empty sites are 1.62 Å apart. Those two atoms are 3.54 Å apart.", "relaxation_energy_eV": {"HSE06": 3.54, "DD-r²SCAN": 3.79, "HISS": 3.9, "r²SCAN": 3.07}, "phonon_energy_meV": {"HSE06": 64, "DD-r²SCAN": 65, "HISS": 65}, "Huang_Rhys_factor": {"HSE06": 54.0, "DD-r²SCAN": 57.0, "HISS": 58.0}}, {"charge": 4, "net_spin_μB": 1, "structure_in_HSE06": "One N lies between the sites, with 2 O at 1.35 to 1.38 Å. A 3-fold site of O is empty, 1.59 Å from the N. Of the host's other atoms, these have drawn together: Si–O from 3.30 to 1.68 Å. Of the host's other atoms, these have drawn apart: O–Hf from 2.26 to 3.29 Å.", "relaxation_energy_eV": {"HSE06": 0.51, "DD-r²SCAN": 0.58, "HISS": 0.64}, "phonon_energy_meV": {"HSE06": 57, "DD-r²SCAN": 59, "HISS": 59}, "Huang_Rhys_factor": {"HSE06": 6.8, "DD-r²SCAN": 7.9, "HISS": 8.9}}], "electron_capture": {"reaction": "N_O(+5) + e⁻ → N_O(+4)", "centre": "attractive", "energy_released_eV": {"HSE06": 5.16, "DD-r²SCAN": 6.05, "HISS": 5.75, "r²SCAN": 4.67}, "barrier_on_the_curves_eV": {"HSE06": "over 2.5", "DD-r²SCAN": "over 2.5", "HISS": "over 2.5"}, "emitted_light_eV": {"HSE06": 4.65, "DD-r²SCAN": 5.47, "HISS": 5.11}, "its_width_at_0_K_eV": {"HSE06": 0.41, "DD-r²SCAN": 0.41, "HISS": 0.42}, "doubts_on_the_cross_section": "In HSE06 the capture releases over three times its relaxation energy, where one vibration gives far too little, and other routes usually take over. An attractive centre often captures much faster through its hydrogen-like states.", "direct_multiphonon_cross_section_at_300_K_cm²": {"HSE06": "under 1e-24", "DD-r²SCAN": "under 1e-24", "HISS": "under 1e-24"}, "in_HSE06": {"coupling_eV_per_u½Å": 0.0036, "coupling_taken_at": "N_O(+4)", "Sommerfeld_factor_at_300_K": 110.0}}, "hole_capture": {"reaction": "N_O(+4) + h⁺ → N_O(+5)", "centre": "repulsive", "energy_released_eV": {"HSE06": 2.08, "DD-r²SCAN": 2.54, "HISS": 2.46, "r²SCAN": 1.33}, "absorbed_light_that_frees_the_carrier_eV": {"HSE06": 2.59, "DD-r²SCAN": 3.12, "HISS": 3.1}, "doubts_on_the_cross_section": "A point charge overstates the repulsion of so heavy or weakly screened a carrier.", "direct_multiphonon_cross_section_at_300_K_cm²": {"HSE06": "under 1e-24", "DD-r²SCAN": "under 1e-24", "HISS": "under 1e-24"}, "in_HSE06": {"coupling_eV_per_u½Å": 0.0024, "coupling_taken_at": "N_O(+5)", "Sommerfeld_factor_at_300_K": 1.7e-12}}, "agreement_between_methods": {"the_level_lies": {"in the gap's lower half": "HSE06, DD-r²SCAN, HISS and r²SCAN"}, "the_lower_barrier_on_the_curves_is": {"the hole's": "HSE06, DD-r²SCAN and HISS"}, "the_electron's_capture_is": {"inverted": "HSE06, DD-r²SCAN and HISS"}, "the_hole's_capture_is": {"not inverted": "HSE06, DD-r²SCAN and HISS"}, "range_of_λ_among_the_hybrids_as_percent_of_its_mean": 11}, "atoms_in_HSE06": {"orbital_that_takes_the_carrier": "By Löwdin's projections at x = 0.5 and one k-point, which can make like atoms differ, it has 52% on N1 (mostly p), 26% on O1 (mostly p) and 6% on O8 (mostly p), and 1% on the half of the atoms that is furthest from the defect.", "bonds_and_near_distances_that_change_most_Å_from_+5_to_+4": ["Si1–O6 1.687 → 3.240", "Si1–O1 3.168 → 1.758", "Si1–O10 3.040 → 1.682", "Si1–O5 1.686 → 2.749", "O10–Hf4 2.357 → 3.291", "Hf3–O6 2.561 → 2.257"], "columns": "atom | place at x = 0, in Å from the defect's middle | move to x = 1, in Å | moments at x = 0 and 1, in μB | Bader charges likewise", "nearest_atoms": ["Si1 | -1.32 -1.49 -0.33 | 1.12 0.47 -0.45 | 0.00 0.01 | 3.29 3.28", "N1 | 1.41 0.77 -0.09 | -0.03 0.04 0.16 | 0.00 0.64 | 0.63 0.29", "O1 | 1.31 0.13 -1.06 | -0.07 -0.15 0.09 | 0.00 0.15 | -0.55 -0.99", "O2 | 2.80 0.94 0.20 | -0.04 0.00 0.03 | 0.00 0.08 | -1.00 -1.01", "O3 | -1.31 -0.41 -1.49 | 0.03 0.33 0.07 | 0.00 0.00 | -1.55 -1.55", "O4 | -0.23 -1.42 0.83 | 0.11 -0.06 -0.10 | 0.00 0.00 | -1.56 -1.57", "O5 | -1.24 -3.09 -0.83 | -0.01 -0.46 0.13 | 0.00 0.00 | -1.65 -1.55", "O6 | -2.92 -1.45 0.18 | -0.37 -0.01 -0.10 | 0.00 0.00 | -1.65 -1.54", "Hf1 | -0.06 3.23 1.16 | 0.01 -0.01 -0.02 | 0.00 0.00 | 2.83 2.83", "O7 | -0.02 1.80 2.91 | -0.01 0.00 0.00 | 0.00 0.00 | -1.54 -1.54", "O8 | 1.17 3.01 -0.74 | 0.01 0.14 -0.03 | 0.00 0.04 | -1.49 -1.52", "Hf2 | -0.08 -0.35 2.82 | -0.01 -0.01 -0.02 | 0.00 0.00 | 2.86 2.86", "O9 | 1.94 -0.40 2.25 | 0.02 -0.02 0.05 | 0.00 0.02 | -1.54 -1.54", "Hf3 | -3.46 -0.15 -1.96 | 0.03 -0.08 0.14 | 0.00 0.00 | 2.84 2.86", "O10 | 0.14 -2.23 -2.89 | -0.01 0.28 0.75 | 0.00 0.00 | -1.54 -1.65", "Hf4 | -0.04 -3.55 -4.83 | -0.01 -0.10 -0.12 | 0.00 0.00 | 2.87 2.85"]}, "curves_in_HSE06": {"columns": "x | Q in u½Å | the cell's energy in eV above its own minimum, of N_O(+5) | of N_O(+4). Brackets mark a point that the curve leaves out, as one charge's electrons are changing their state there or before it, and a dash one that wasn't obtained.", "points": ["-0.20 | -2.02 | 2.648 | 3.327", "-0.16 | -1.57 | 1.439 | 2.015", "-0.11 | -1.09 | 0.628 | 1.094", "-0.07 | -0.67 | 0.215 | 0.581", "0.00 | 0.00 | 0.000 | 0.205", "0.10 | 1.00 | 0.350 | 0.303", "0.20 | 2.01 | 1.151 | 0.835", "0.30 | 3.01 | 2.098 | 1.491", "0.40 | 4.01 | 2.951 | 2.022", "0.50 | 5.02 | 3.536 | 2.252", "0.60 | 6.02 | 3.774 | 2.106", "0.70 | 7.02 | 3.693 | 1.620", "0.80 | 8.03 | 3.421 | 0.939", "0.90 | 9.03 | 3.171 | 0.296", "1.00 | 10.03 | 3.232 | 0.000", "1.07 | 10.76 | 3.682 | 0.223", "1.12 | 11.21 | 4.206 | 0.626", "1.17 | 11.72 | 5.135 | 1.431", "1.22 | 12.23 | 6.440 | 2.637"]}, "host_crystal": {"primitive_cell_Å": ["3.2906 3.2906 2.9854", "-3.2906 -3.2906 2.9854", "3.2906 -3.2906 -2.9854"], "supercell_matrix": [[3, 1, 1], [-1, 0, 2], [-2, -3, -2]], "nearest_image_Å": 13.7, "means_over_directions_in_r²SCAN": {"optical_permittivity": 3.72, "static_permittivity": 11.6, "mean_longitudinal_optical_phonon_meV": 95}, "masses_of_one_band_and_valley_in_HSE06": {"electron": {"density_of_states": 6.1, "harmonic_mean": 2.6}, "hole": {"density_of_states": 3.6, "harmonic_mean": 2.3}}}, "notes_on_the_results": {"notes_with_values_in_HSE06_unless_they_name_another_method": ["In N_O(+5), N has left its site.", "The search for starts, in HSE06 or r²SCAN, met a state well under its own lowest N_O(+5), at this charge or another, in which the host had rearranged further or another defect had formed. That state wasn't taken as a start.", "At the other charge's structure N_O(+5) has a lower electronic state than the one whose values are given: by 0.10 eV in HSE06 (net spin 0 μB), 0.09 eV in DD-r²SCAN (net spin 0 μB) and 0.28 eV in r²SCAN (net spin 0 μB).", "This N_O(+4) lies 1.59 eV above the lowest that was found at that charge, and so is metastable. The level between the two charges' lowest states is at 0.48 eV from the valence band's edge.", "In N_O(+4), N has left its site.", "The search for starts, in HSE06 or r²SCAN, met a state well under its own lowest N_O(+4), at this charge or another, in which the host had rearranged further or another defect had formed. That state wasn't taken as a start.", "In HSE06, DD-r²SCAN, HISS and r²SCAN the charge correction of N_O(+5) is large or fits poorly, so the level is less sure.", "In HSE06 the bound on the electron's barrier holds only on this straight line. Two parabolas with the mean relaxation energy would cross at under half that height, so a bent path may be far lower.", "In HSE06, DD-r²SCAN and HISS a curve has a hump between the minima, so the straight line is a poor path, and its barriers, phonon energies and cross-sections may be far off.", "In DD-r²SCAN and HISS the charge correction of N_O(+4) is large or fits poorly, so the level is less sure.", "In r²SCAN the two states didn't keep one localised orbital and their own minima along the line, so there are no curves."]}, "run_times": ["HSE06 relaxation and search for lower electronic states in our DFT code, 4 runs (180 atoms): 31 to 37 s each on one H100.", "HSE06 in our DFT code: both charges' relaxations, the points of both curves, and the searches for lower electronic states (180 atoms): 392 s on one H100.", "HSE06 relaxation of the perfect supercell, and band edges in the primitive cell, in our DFT code (180 atoms): 23 s on one H200.", "HSE06 electron–phonon couplings with the band edges in our DFT code (180 atoms): 260 s on one H100.", "DD-r²SCAN in our DFT code: both charges' relaxations, the points of both curves, and the searches for lower electronic states (180 atoms): 477 s on one H100.", "DD-r²SCAN relaxation of the perfect supercell, and band edges in the primitive cell, in our DFT code (180 atoms): 21 s on one H200.", "HISS in our DFT code: both charges' relaxations, the points of both curves, and the searches for lower electronic states (180 atoms): 427 s on one H100.", "HISS relaxation of the perfect supercell, and band edges in the primitive cell, in our DFT code (180 atoms): 57 s on one H200.", "r²SCAN in our DFT code: both charges' relaxations, the points of both curves, and the searches for lower electronic states (180 atoms): 2,277 s on 32 vCPUs (AMD EPYC 9755).", "r²SCAN relaxation of the perfect supercell, and band edges in the primitive cell, in our DFT code (180 atoms): 29 s on 32 vCPUs (AMD EPYC)."]}